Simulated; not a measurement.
{"formula": "C16H14N4O2S", "space_group": "P-1", "property": "spin–orbit splittings at the band edges", "method": {"name": "r²SCAN with spin–orbit coupling", "program": "dft", "known_error": "In our tests on 11 semiconductors with no atom heavier than tellurium, r²SCAN's split-off energies were typically 5% under the measured ones (in Carrier and Wei, arXiv:cond-mat/0403409), while its gaps are usually too narrow, and its spin splittings have had only one test against measurement (Sakano et al., arXiv:1205.3005)."}, "notes": ["The bands, and so the gap, were made self-consistent with spin–orbit coupling, with no atom moved.", "The crystal has an inversion, which with time reversal keeps every level twofold, so no band's spins are split.", "Coordinates of k are in the reciprocal axes of the conventional cell.", "The remaining notes are on the crystal's structure and ground state.", "In a crystal of molecules, the gap in r²SCAN+rVV10 was typically 35 to 45% narrower than by G₀W₀ in our tests."], "caution": "The crystal's structure or ground state is in some doubt; see the notes after the results.", "structure": {"cell": {"a": 6.71, "b": 7.667, "c": 14.021, "alpha": 97.39, "beta": 101.31, "gamma": 98.54}, "sites": [["C", "2i", 0.1147, 0.2066, 0.474], ["C", "2i", 0.1191, 0.8916, 0.1704], ["C", "2i", 0.2008, 0.3486, 0.3333], ["C", "2i", 0.1929, 0.3672, 0.4326], ["C", "2i", 0.2594, 0.5478, 0.0448], ["C", "2i", 0.2734, 0.4955, 0.2936], ["C", "2i", 0.2565, 0.5362, 0.4908], ["C", "2i", 0.2512, 0.5144, 0.8673], ["C", "2i", 0.265, 0.6269, 0.9563], ["C", "2i", 0.2797, 0.6248, 0.1418], ["C", "2i", 0.2582, 0.5848, 0.7817], ["C", "2i", 0.2886, 0.8116, 0.9571], ["C", "2i", 0.2806, 0.7685, 0.7829], ["C", "2i", 0.2965, 0.8813, 0.871], ["C", "2i", 0.3323, 0.6836, 0.4522], ["C", "2i", 0.3437, 0.6627, 0.3537], ["H", "2i", 0.035, 0.8632, 0.5709], ["H", "2i", 0.023, 0.8283, 0.0988], ["H", "2i", 0.0282, 0.8771, 0.2266], ["H", "2i", 0.0994, 0.2417, 0.5497], ["H", "2i", 0.1462, 0.2207, 0.286], ["H", "2i", 0.1727, 0.0318, 0.1683], ["H", "2i", 0.2201, 0.1108, 0.4725], ["H", "2i", 0.2397, 0.372, 0.8664], ["H", "2i", 0.2487, 0.5524, 0.5679], ["H", "2i", 0.2479, 0.4941, 0.7141], ["H", "2i", 0.3034, 0.9026, 0.0249], ["H", "2i", 0.2878, 0.8236, 0.716], ["H", "2i", 0.3163, 1.0249, 0.8732], ["H", "2i", 0.3853, 0.8132, 0.4985], ["O", "2i", 0.3469, 0.1845, 0.7099], ["O", "2i", 0.4208, 1.0064, 0.3508], ["N", "2i", 0.2419, 0.3282, 0.1307], ["N", "2i", 0.2348, 0.3668, 0.043], ["N", "2i", 0.2679, 0.4843, 0.1927], ["N", "2i", 0.2995, 0.8001, 0.1887], ["S", "2i", 0.4499, 0.8394, 0.3011]], "relaxed_in": "r²SCAN+rVV10", "starting_structure": "a measured one from the Crystallography Open Database"}, "values": {"r²SCAN_gap_without_the_coupling_eV": 2.88, "r²SCAN_gap_with_the_coupling_eV": 2.88, "valence_top_at": "zone-boundary point k = (0.5, 0, 0)", "conduction_bottom_at": "zone-boundary point k = (0.5, 0, −0.5)", "valence_spin_splitting_meV": 0, "valence_spin_splitting_coefficient_α_eV_Å": 0, "conduction_spin_splitting_meV": 0, "conduction_spin_splitting_coefficient_α_eV_Å": 0}, "ground_state": {"method": "r²SCAN+rVV10", "program": "dft", "energy_above_hull_meV_per_atom": 274, "magnetic_order": "none"}, "notes_on_the_results": {"notes": ["Without the coupling, neither edge is a threefold level that lies clear of the other bands, so no split-off energy is given.", "The remaining notes are on the crystal's structure and ground state.", "Its volume ends 7% smaller and its cell's a ends 6% shorter than in the measured structure from which it began. The calculation leaves out thermal and zero-point expansion."]}, "run_times": {"this_property": ["r²SCAN single point, 2 runs (74 atoms): 15 s (18 k-points) and 40 s (72 k-points) on 16 vCPUs (Intel Xeon).", "r²SCAN single point with band energies, 3 runs (74 atoms, 18 k-points): from 26 s (bands at 15 k-points) to 86 s (bands at 45 k-points) on 16 vCPUs (Intel Xeon), summing to 3.1 min.", "r²SCAN+SOC single point with band energies (74 atoms, 18 k-points, with a search for the band edges over many further k-points): 58 s on 16 vCPUs (Intel Xeon).", "Together these used 80 vCPU-minutes."]}}